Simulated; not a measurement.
{"formula": "Mg4InGa5", "space_group": "P4/mmm", "property": "relaxed structure and formation energy", "method": {"name": "r²SCAN", "program": "dft", "known_error": "On alloys and other crystals with few anions or none in our tests, it missed measured formation enthalpies by 0.05 eV per atom and volumes by 1.5% on average. Its competing phases and elements may have used any of our builds. Put on one zero, their energies agreed within 0.13 meV per atom in nine of ten, but about one magnetic run in fifty ended in another state."}, "notes": ["A learned potential took the relaxation's first steps, and DFT finished it. No distortion of lower symmetry was looked for, except any that an order of spins or orbitals brings, so the crystal may be unstable against one.", "The hull is built from a list of measured and predicted phases of these elements, in the same method. Most of those were relaxed by a learned potential and then loosely by DFT, which in a few left the potential's cell as it was.", "The states at the Fermi level are averaged over about 0.1 eV.", "A label such as Mg1 counts that element's sites, in the structure's order.", "The formation energy is relative to hcp Mg, tetragonal In and α-Ga.", "Our list of phases has no other structure of this formula, so none was compared."], "structure": {"cell": {"a": 3.09, "c": 20.159}, "sites": [["Mg", "2g", 0, 0, 0.2104], ["Mg", "2g", 0, 0, 0.4029], ["In", "1a", 0, 0, 0], ["Ga", "1d", 0.5, 0.5, 0.5], ["Ga", "2h", 0.5, 0.5, 0.1122], ["Ga", "2h", 0.5, 0.5, 0.3064]], "relaxed_in": "r²SCAN", "before_relaxation": {"source": "a calculated one from the Alexandria database", "space_group": "P4/mmm", "cell": {"a": 3.039, "c": 21.65}, "sites": [["Mg", "2g", 0, 0, 0.2117], ["Mg", "2g", 0, 0, 0.4041], ["In", "1a", 0, 0, 0], ["Ga", "1d", 0.5, 0.5, 0.5], ["Ga", "2h", 0.5, 0.5, 0.1137], ["Ga", "2h", 0.5, 0.5, 0.3078]]}}, "values": {"formation_energy_eV_per_atom": -0.07, "energy_above_hull_meV_per_atom": 87, "cohesive_energy_eV_per_atom": 2.41, "band_gap_eV": 0.0, "states_at_fermi_level_per_eV_per_atom": 0.34, "unenhanced_sommerfeld_coefficient_mJ_per_K2_per_mol_of_atoms": 0.81, "density_g_per_cm3": 4.84, "volume_Å3_per_atom": 19.24, "magnetic_order": "none", "dimensions_of_bonding": 3, "is_polar": false, "nearest_neighbours_Å": {"Mg–Ga": 2.92, "In–In": 3.09}, "neighbours": {"Mg1": "8 Ga (4 at 2.92 and 4 at 2.95 Å) and 4 Mg at 3.09 Å [cuboctahedron]", "Mg2": "8 Ga at 2.93 Å and 4 Mg at 3.09 Å [cuboctahedron]", "In": "4 In at 3.09 Å and 8 Ga at 3.14 Å [cuboctahedron]", "Ga1": "8 Mg at 2.93 Å and 4 Ga at 3.09 Å [cuboctahedron]", "Ga2": "4 Mg at 2.95 Å, 4 Ga at 3.09 Å and 4 In at 3.14 Å [cuboctahedron]", "Ga3": "8 Mg (4 at 2.92 and 4 at 2.93 Å) and 4 Ga at 3.09 Å [cuboctahedron]"}, "lowest_mixture_of_other_formulas": [{"formula": "MgGa", "space_group": "Cmcm", "share_of_atoms": 0.4, "formation_energy_eV_per_atom": -0.173, "structure_is_by_analogy": true}, {"formula": "MgGa2", "space_group": "P6_3/mmc", "share_of_atoms": 0.3, "formation_energy_eV_per_atom": -0.149, "structure_is_from": "the Materials Project"}, {"formula": "MgInGa", "space_group": "F-43m", "share_of_atoms": 0.3, "formation_energy_eV_per_atom": -0.144, "structure_is_from": "Alexandria"}], "energy_above_that_mixture_meV_per_atom": 87}, "notes_on_the_results": {"notes": ["No moments survive from a start with parallel spins."]}, "run_times": {"relaxation_and_ground_state": ["The learned potential PET-MAD, first guess at the structure, which DFT may not use (10 atoms): 12 s on 4 vCPUs (Intel Xeon).", "r²SCAN single point, 3 runs (10 atoms): from 6 s (162 k-points, light settings) to 11 s (64 k-points, spin-polarised) on 4 vCPUs (AMD EPYC), summing to 27 s.", "r²SCAN relaxation (10 atoms, 196 k-points, 6 steps): 20 s on 4 vCPUs (AMD EPYC).", "r²SCAN relaxation (10 atoms, 512 k-points, 6 steps): 15 s on 16 vCPUs (AMD EPYC).", "r²SCAN single point with band energies (10 atoms, 242 k-points, bands at 147 k-points): 10 s on 16 vCPUs (AMD EPYC).", "Together these used 11 vCPU-minutes."]}}